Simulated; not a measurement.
{"formula": "AgBiCr2O8", "space_group": "I-4", "property": "surface energy and band edges", "of": {"face": "(0 0 1)", "terminations": ["2 O, with AgCr at 0.93 Å beneath it as cut", "2 O, with BiCr at 0.88 Å beneath it as cut"]}, "method": {"name": "r²SCAN on a slab", "program": "dft"}, "notes": ["The cut breaks 7.8 Ag–O (2.49 Å) and 7.8 Bi–O (2.46 Å) bonds per nm², for the two new faces together.", "The slab's two sides differ, so its energy and stress are their means, and any pair of numbers is in the order of the terminations.", "The slab is bare and stoichiometric. A learned potential (PET-OMat) chose its cut.", "The values leave out spin–orbit coupling.", "The remaining notes are on the crystal's structure and ground state.", "The gap in r²SCAN is typically 20 to 30% too narrow, by our tests.", "With spin–orbit coupling a gap in r²SCAN is usually too narrow, so it needn't be nearer the real one than the gap without."], "caution": "Some of these results are doubtful; see the notes after them.", "structure": {"cell": {"a": 5.069, "c": 11.626}, "sites": [["Ag", "2a", 0, 0, 0], ["Bi", "2c", 0, 0.5, 0.25], ["Cr", "2b", 0, 0, 0.5], ["Cr", "2d", 0, 0.5, 0.75], ["O", "8g", 0.1232, 0.2398, 0.4201], ["O", "8g", 0.1295, 0.7435, 0.8259]], "relaxed_in": "r²SCAN", "starting_structure": "a measured one from the Crystallography Open Database", "slab": {"atoms": 36, "thickness_A": 17.4, "surface_cell": {"a": 5.07, "b": 5.07, "gamma": 90.0}}}, "values": {"mean_surface_energy_J_per_m2": null, "ionisation_energy_eV": null, "electron_affinity_eV": null}, "ground_state": {"method": "r²SCAN", "program": "dft", "energy_above_hull_meV_per_atom": 0, "magnetic_order": "none"}, "notes_on_the_results": {"notes": ["As cut, the slab has an electric field inside, from a polar cut or from charge that passes between its sides, and it wasn't relaxed. Another termination of this face needn't have one. Such a field tilts a slab's levels, and makes its energy depend on its thickness. So its figures are unreliable, and none is given as a value."], "on_the_method": {"known_error": "None applies, since it gives no value."}}, "run_times": {"this_property": ["The learned potential PET-OMat, first guess at the structure, which DFT may not use (12 atoms): 11 s on 4 vCPUs (AMD EPYC).", "The learned potential PET-OMat, screening and relaxations of candidate slabs, 5 runs (at most 128 atoms): from 95 s (1 face) to 14 min (13 faces) on 16 vCPUs, summing to 25 min.", "r²SCAN single point, 16 runs: from 25 s (48 atoms, 9 k-points, cell with vacuum) to 6.3 min (96 atoms, 48 k-points, cell with vacuum) on 16 vCPUs (AMD EPYC), summing to 27 min.", "r²SCAN single point, 7 runs: from 11 s (12 atoms, 63 k-points) to 58 s (36 atoms, 16 k-points, cell with vacuum) on 4 vCPUs (AMD EPYC), summing to 2.9 min.", "r²SCAN relaxation in a fixed cell, 2 runs (9 k-points, cell with vacuum): 51 s (48 atoms, 6 steps) and 1.7 min (72 atoms, 8 steps) on 16 vCPUs (AMD EPYC).", "r²SCAN single point with band energies (72 atoms, 9 k-points, bands at 20 k-points, cell with vacuum): 77 s on 16 vCPUs (AMD EPYC).", "r²SCAN single point with band energies, 2 runs (12 atoms, bands at 1 k-point): 9 s (75 k-points) and 9 s (4×4×4 k-mesh) on 4 vCPUs (AMD EPYC).", "HSE06 single point with band energies (12 atoms, 75 k-points, bands at 5 k-points): 26 s on 16 vCPUs (AMD EPYC).", "HSE06 single point (48 atoms, 4 k-points, cell with vacuum): 13 min on 16 vCPUs (AMD EPYC).", "Together these used 19 vCPU-hours.", "These runs were for 6 cuts of its faces together."]}}